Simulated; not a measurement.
{"film": "amorphous InGaZnO₄ of low density (5.24 g/cm³)", "defect": "one added H", "method": "Plane-wave PAW DFT in VASP 6.6.1, with the potentials In_d, Ga_d_GW, Zn, O and H, at 450 eV, in a periodic amorphous cell of about 72 metal atoms, made self-consistent at the one k-point (¼, ¼, ¼). Each run begins with a rough one in PBEsol, which in a charged cell gives a BRMIX warning, as it starts from neutral atoms. Every run is a single point at a structure that r²SCAN relaxed in our DFT code, in a cell that a learned potential had quenched. A defect's structure is a minimum from a search about one site. It needn't be the lowest there, nor its charge the stable one. The cell has one defect for about 100 O, and a uniform background cancels any charge. Its O are matched to the perfect film's by the least movement, which also names any vacant site, and a distance from the defect is from the nearest of that site and its H. r²SCAN and LAK are meta-GGAs, and HSE06 is a screened hybrid. A shift is a core electron's binding energy, as XPS sees it, less its element's mean in the perfect cell. An initial-state shift has no hole, and is that of the depth of r²SCAN's 1s level, for the metals too. A shift with the hole comes from the cost in total energy of taking an electron from one atom's O 1s, In 3d, Ga 2p or Zn 2p shell and out of the cell, while the valence electrons relax, without spin, and the atoms and the other core electrons are held. That cost less the 1s level's depth is set against its mean over eight O, or two atoms of that metal, drawn at random from the perfect cell, and the difference is added to the initial-state shift. A defect's cell is aligned with the perfect one on the levels of the half of the atoms that lie furthest from the defect. The atoms described are any hydroxyl's O, the nearest metal to any H on metal and, where electrons are trapped, the nearby metal or pair of metals whose spheres gain most s electrons in r²SCAN. Beside an H, those must also match the metals that hold the electrons in our DFT code. If that leaves no O or no metal, the most changed one is added, which is that within 4 Å whose 1s level the defect moves most, up or down. In, Ga and Zn count as bonded to O within 2.65, 2.35 and 2.5 Å, and to H within 2.45, 2.2 and 2.25, and H to O within 1.3.", "film's_making": "The film is modelled by 8 cubic, periodic and stoichiometric cells of 168 atoms, with no surface and no hydrogen of their own. A learned potential cooled each from a melt, at 10 K/ps from 1,900 to 700 K, in a swollen box that it then released, which left it less dense, with wider voids. r²SCAN relaxed the cells to zero pressure, though a cube keeps a shear stress of about 1 GPa, and aged them: it put a vacancy (neutral, and +2) or a proton at each O, or a hydride beside each metal atom, relaxed, undid that and relaxed again, and kept any form that was over 0.04 eV lower with no O–O or metal–metal bond. A wider search can still find lower ones. A sputtered or ALD film isn't made so, and its structure may differ.", "known_errors": "An initial-state shift can have the wrong sign beside a defect: in our first 450 or so defects, r²SCAN's hole added 0.4 to 1.0 eV at a hydroxyl, and took 0.3 to 1.0 eV from a metal with trapped electrons, 0.2 ± 0.1 from a hydride's metal and 0.1 ± 0.2 from an O beside a vacancy. Beside a charged defect that was alone, with no free carriers, the shifts would be roughly 0.2 eV higher for each positive charge and lower for each negative one, which can be 100% of them, and that isn't added. The few drawn atoms leave the zero of the shifts with a hole unsure by about 0.04 eV, or 8% of a shift of 0.5 eV. In five defects' cells, a cutoff of 600 eV or four k-points moved r²SCAN's shifts by at most 0.01 eV, or 2% of their mean size. Between gases, such shifts were within about 5% of those of PySCF with all electrons, though each metal had only two or three gases. No larger cell was tried, and no second code has repeated a film.", "lab_check": "Against hydroxyls' measured O 1s shifts in eight crystalline hydroxides and oxyhydroxides, r²SCAN's were 14% (0.16 eV) off on average, mostly too small, which passes our bar of 25%. LAK's and HSE06's were 12% off. In amorphous InGaZnO₄, ZnGa₂O₄ and ZnAl₂O₄, seven separations of O 1s from a metal's line, less the same in that metal's own oxide, were 92% (0.23 eV) off in r²SCAN, which misses that bar, though the sources themselves scatter by 0.1 to 0.3 eV. The shifts of metal–metal bonds in GaSe and InSe had the right sign and were 33% too small, but are too few for a test. No shift at a vacancy or a hydride was checked.", "series": "XPS shifts: added H atoms in amorphous InGaZnO₄ of low density (5.24 g/cm³)", "cell": {"name": "cell 1, site 128", "atoms_with_no_defect": "In24 Ga24 Zn24 O96", "side_Å": 13.43, "film's_density_g/cm³": 5.24}, "charge": "+1", "hydrogen_is": "a hydroxyl", "atoms_within_4_Å_of_the_defect_or_described_below,_by_their_numbers_in_this_cell,_xyz_in_Å": "H 168: 0.00 0.00 0.00; O 83: 0.48 -0.84 0.14; O 139: -0.15 1.86 -0.45; Ga 27: 2.24 -0.52 -0.30; Zn 50: -0.42 -2.11 1.40; Zn 55: 1.27 2.29 0.87; O 128: 0.97 1.12 2.44; O 130: 2.73 1.31 -0.25; O 89: -2.40 -1.81 1.06; O 150: 1.37 1.09 -2.74; Ga 29: 0.37 2.50 -2.08; O 84: -3.19 1.42 -0.27; In 16: -1.80 3.02 0.12; Zn 61: -3.43 -0.13 0.89; O 160: 2.89 -1.47 -1.66; Zn 70: 1.25 -0.40 3.53; O 103: 3.54 -0.91 0.98; O 92: 0.50 -2.20 3.17; O 153: -0.48 3.35 1.92; O 155: -0.68 -3.89 0.60", "about_this_form": ["A wider search in r²SCAN has since found a lower form at this site and charge."], "atoms": [{"line": "O 1s of atom 83", "is": "a hydroxyl's O", "neighbours_(and_how_many_O_each_metal_has)": "Ga at 1.84 Å (4 O), Zn at 2.00 Å (4 O); H at 0.982 Å", "from_the_defect_Å": 0.98, "in_the_perfect_film": "Ga at 1.79 Å (4 O), Zn at 1.91 Å (4 O), Zn at 1.96 Å (4 O)", "moved_from_there_Å": 0.29, "initial-state_shift_in_r²SCAN_eV": 0.9, "of_which_the_change_from_the_perfect_film_eV": 1.26, "shift_with_the_hole_eV": {"r²SCAN": 1.85, "LAK": 1.95, "HSE06": 1.89}}, {"line": "Ga 2p of atom 27", "is": "the most changed metal within 4 Å", "neighbours": "O at 1.78, 1.84, 1.87 and 1.90 Å; nearest metal In at 2.98 Å", "from_the_defect_Å": 2.31, "in_the_perfect_film": "O at 1.77, 1.79, 1.85 and 1.93 Å; nearest metal Zn at 2.71 Å", "moved_from_there_Å": 0.25, "initial-state_shift_in_r²SCAN_eV": 0.36, "of_which_the_change_from_the_perfect_film_eV": 0.54, "shift_with_the_hole_eV": {"r²SCAN": 0.49, "LAK": 0.47, "HSE06": 0.48}}], "other_atoms_within_4_Å": {"columns": "the atom (and its neighbours), its distance from the defect in Å, its initial-state shift in r²SCAN, and the change in that from the perfect film, in eV", "rows": ["O 139 (InGaZn) 1.92 -0.13 0.04", "Zn 50 (4 O) 2.57 -0.01 0.29", "Zn 55 (5 O, was 4 O) 2.76 0.01 0.10", "O 128 (GaZn2) 2.86 -0.44 -0.03", "O 130 (In2GaZn) 3.03 0.61 0.41", "O 89 (In2Zn2) 3.18 -0.01 0.04", "O 150 (InGa2) 3.25 0.17 0.10", "Ga 29 (4 O) 3.27 -0.20 0.03", "O 84 (In2Zn) 3.50 -0.11 0.14", "In 16 (6 O) 3.51 0.06 0.28", "Zn 61 (4 O) 3.54 -0.19 -0.11", "O 160 (Ga2Zn) 3.64 0.07 0.01", "Zn 70 (4 O) 3.76 -0.27 0.18", "O 103 (InGa2) 3.78 0.34 0.18", "O 92 (GaZn3) 3.89 0.40 0.12", "O 153 (InGa2Zn, was InGa2) 3.89 -0.26 0.32", "O 155 (In2Zn) 3.99 -0.38 0.08"]}, "initial-state_shifts_in_r²SCAN_of_the_cell's_95_O_other_than_a_hydroxyl's": {"mean_change_from_the_perfect_film_of_the_11_within_4_Å_eV": 0.13, "greatest_eV": {"here": 0.74, "at_the_same_sites_in_the_perfect_film": 0.74}, "number_over_+0.8_eV": {"here": 0, "at_the_same_sites_in_the_perfect_film": 0}}, "rough_addition_to_the_shifts_beside_the_defect_if_it_were_alone,_with_no_background_or_free_carriers,_as_a_point_charge_in_the_film's_calculated_static_permittivity_eV": 0.25, "mean_seconds_for_one_hole_on_16_vCPUs,_with_the_last_two_starting_from_r²SCAN's_orbitals": {"the start in PBEsol": 292, "r²SCAN": 502, "LAK": 635, "HSE06": 2572}, "run_times": ["r²SCAN ground state, with core levels and field gradients, in VASP, 2 runs (168 to 169 atoms): 1,015 to 1,159 s each on 16 vCPUs (AMD EPYC).", "single points with a core hole in r²SCAN, then LAK, then HSE06, in VASP, 2 runs (169 atoms): 3,250 to 4,756 s each on 16 vCPUs (AMD EPYC, Intel Xeon).", "LAK ground state, with core levels and field gradients, in VASP (169 atoms): 1,302 s on 16 vCPUs (AMD EPYC).", "HSE06 ground state, with core levels and field gradients, in VASP (169 atoms): 2,500 s on 16 vCPUs (Intel Xeon)."]}